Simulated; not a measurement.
{"formula": "Ti3PtGa2", "space_group": "P4/mmm", "property": "surface energy and work function", "of": {"face": "(0 0 1)", "terminations": ["Ti, with Pt at 1.93 Å beneath it as cut", "Ga, with Ti at 1.97 Å and Ga at 3.94 Å beneath it as cut"]}, "method": {"name": "r²SCAN on a slab", "program": "dft", "known_error": "In our r²SCAN tests on four faces of Fe and Ni, work functions were 0.25 to 1.0 eV too low, and Fe's mean surface energy matched measurement; other magnets' are untested."}, "notes": ["The slab was started in the crystal's magnetic order, and no other was tried at the face.", "The surface stress is rough: in our test on one face of a metal, it went from 0.8 to 1.9 N/m with the mesh and the thickness.", "The moments are sizes, for each element's outermost atoms, however deep those lie. Each is within a sphere whose radius is about 0.4 of its atom's shortest bond, so a change in that bond at the face changes the value by that alone.", "The cut breaks 50.7 Ti–Ga (2.81 Å) bonds per nm², for the two new faces together.", "The slab's two sides differ, so its energy and stress are their means, and any pair of numbers is in the order of the terminations.", "The slab is bare and stoichiometric. A learned potential (PET-OMat) chose its cut and starting positions, from which r²SCAN relaxed it, with its middle held. A reconstruction may have been missed, and no other thickness was tried.", "The values leave out spin–orbit coupling.", "The remaining notes are on the crystal's structure and ground state.", "r²SCAN can give a metal moments that are too large, or that the real one lacks, and can choose the wrong order."], "structure": {"cell": {"a": 2.81, "c": 11.774}, "sites": [["Ti", "1a", 0, 0, 0], ["Ti", "2g", 0, 0, 0.336], ["Pt", "1d", 0.5, 0.5, 0.5], ["Ga", "2h", 0.5, 0.5, 0.1673]], "relaxed_in": "r²SCAN", "starting_structure": "a calculated one from the Alexandria database", "slab": {"atoms": 12, "thickness_A": 23.5, "surface_cell": {"a": 2.81, "b": 2.81, "gamma": 90.0}}}, "values": {"mean_surface_energy_J_per_m2": 2.25, "work_function_eV": [3.85, 4.1], "mean_tensile_surface_stress_averaged_over_directions_N_per_m": -0.4, "outer_atoms_move_out_from_slab_middle_A": [{"Ti": -0.04}, {"Ga": -0.13}], "moment_within_spheres_of_topmost_atoms_μB": [{"Ti": 1.22}, {"Ti": 0.03}], "their_moment_within_spheres_in_the_crystal_μB": [{"Ti": 0.71}, {"Ti": 0.11}]}, "ground_state": {"method": "r²SCAN", "program": "dft", "energy_above_hull_meV_per_atom": 19, "magnetic_order": "antiferromagnetic"}, "notes_on_the_results": {"notes": ["Another cut of this face gives 2.35 J/m², as the mean of its two sides."]}, "run_times": {"this_property": ["The learned potential PET-OMat, first guess at the structure, which DFT may not use (12 atoms): 9 s on 4 vCPUs (Intel Xeon).", "The learned potential PET-OMat, screening and relaxations of candidate slabs, 3 runs (at most 96 atoms): from 40 s (1 face) to 3.2 min (12 faces) on 16 vCPUs, summing to 4.8 min.", "r²SCAN relaxation in a fixed cell, 6 runs (spin-polarised, cell with vacuum): from 37 s (12 atoms, 169 k-points, 4 steps) to 12 min (60 atoms, 26 k-points, 6 steps) on 16 vCPUs, summing to 33 min.", "r²SCAN single point, 9 runs (spin-polarised): from 16 s (12 atoms, 1,200 k-points) to 12 min (48 atoms, 60 k-points, cell with vacuum) on 16 vCPUs, summing to 42 min.", "Together these used 21 vCPU-hours.", "These runs were for 6 cuts of its faces together."]}}